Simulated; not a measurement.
{"formula": "NbCoRhZn", "space_group": "F-43m", "property": "magnetic ground state among collinear orders", "method": {"name": "r²SCAN", "program": "dft", "known_error": "On metals of V to Ni other than oxides and halides in our tests, it told rightly whether a magnet has a net moment or is an antiferromagnet in 82 of 96, made strong magnets' net moments 14% too large on average, and gave moments to 13 of 22 that have no magnetic order. Its competing phases and elements may have used any of our builds. Put on one zero, their energies agreed within 0.13 meV per atom in nine of ten, but about one magnetic run in fifty ended in another state."}, "notes": ["The moments are spins alone, and a site's is that within a sphere whose radius is about 0.4 of its atom's shortest bond.", "r²SCAN puts the magnetic metals Cr, Fe and Co too low in energy beside many of their compounds, so one that has been made can seem unstable, most of all where that element is among its competing phases.", "Plain r²SCAN's moments in the antiferromagnetic metals that we tested were about right where the measured ones are large, but 1 to 2 μB too high where those are about 2 μB or less. Plain r²SCAN also gives moments, small or large, to many metals that have no magnetic order."], "caution": "Some of these results are doubtful; see the notes after them.", "values": {"magnetic_order": "antiferromagnetic", "kind_of_order_is_decided_in_this_method": true, "net_moment_μB_per_formula_unit": 0.0, "site_moments_μB": {"Co": [1.54, -1.54], "Rh": [0.15, -0.15]}, "list_of_orders": [{"order": "the ground state's order (spins opposed in 2/3 of the Co–Co pairs at 4.29 Å and none at 6.06 Å)", "energy_meV_per_magnetic_atom": -82}, {"order": "spins opposed in 2/3 of the Co–Co pairs at 4.29 Å and 1/3 at 6.06 Å", "energy_meV_per_magnetic_atom": -30}, {"order": "parallel spins", "energy_meV_per_magnetic_atom": 0}, {"order": "spins opposed in half of the Co–Co pairs at 4.29 Å and all at 6.06 Å", "energy_meV_per_magnetic_atom": 121}]}, "structure": {"cell": {"a": 6.062}, "sites": [["Nb", "4a", 0, 0, 0], ["Co", "4c", 0.25, 0.25, 0.25], ["Rh", "4d", 0.75, 0.75, 0.75], ["Zn", "4b", 0.5, 0.5, 0.5]], "relaxed_in": "r²SCAN", "starting_structure": "a calculated one from the Open Quantum Materials Database"}, "ground_state": {"method": "r²SCAN", "program": "dft", "energy_above_hull_meV_per_atom": 25}, "notes_on_the_results": {"notes": ["By their coarse meshes of k-points, the list's energies can be several meV off.", "Spins are opposed in 2/3 of the Co–Co pairs at 4.29 Å and in none at 6.06 Å. The spins form alternating (100) layers, 3.0 Å apart.", "This is the lowest state found from five collinear starts. The list's distances and energies, per Co, are from rougher runs with fewer k-points, on the structure relaxed from parallel spins. With the full k-points, and relaxed only where that promised a gain, this state lies 81 meV per Co below parallel spins. Relaxing this order promised next to no gain, so its structure is the one to which the parallel start relaxed. The list leaves out the state without moments, which lies at +293."]}}